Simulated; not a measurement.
{"formula": "Cd2CP2O6Cl2·5H2O", "space_group": "P-1", "property": "orbital make-up of the electronic states", "method": {"name": "r²SCAN+rVV10, with Löwdin's projections of the states", "program": "our DFT code", "known_error": "In our tests on 61 crystals, our DFT code and VASP agreed within 0.05 eV on a centre and 1 point on a share nine times in ten, but another choice of orbitals often changes a share by 10 to 60% of itself, and typically moves a centre by 0.1 eV, or by 0.3 for an early metal's d and 0.7 for a metal's p."}, "notes": ["Our DFT code projects the states on free atoms' orbitals, made orthogonal by Löwdin's method, and our own script averages over energy, so counts and shares are approximate.", "A shell's centre is the mean energy of the middle 80% of its filled states, over all its element's atoms, and its marks are the means around their 10% and 90% points. Its count includes its share of the bonds, so a formally empty shell has one too.", "What a shell has below the lowest energy that is counted, as in the 2s bands of N, O and F, is left out, so its count can be short.", "In our tests against measurement (in arXiv:1505.05245 and arXiv:2007.11150), r²SCAN put the d states of Zn and Cd 1.6 to 3.2 eV too high.", "Energies are from the valence-band top, and states are counted down to −12 eV, or −17 for Cd 4d. A shell may have gaps between its marks, so its centre is a mean and needn't be a level. Weight in a distant band can pull a mark far out, and the centre too.", "The shares of the highest filled and the lowest empty state are means over any states that are degenerate with them. Those within 0.3 eV can differ, since a flatter band nearby can outweigh that state.", "The remaining notes are on the crystal's structure and ground state.", "The gap in r²SCAN+rVV10 is typically 20 to 30% too narrow, by our tests."], "caution": "Some of these results are doubtful; see the notes after them.", "values": {"filled_shells": {"Cd 4d": {"electrons_per_atom": 10.0, "centre_eV": -5.76, "lower_mark_eV": -6.7, "upper_mark_eV": -3.5}, "H 1s": {"electrons_per_atom": 0.4, "centre_eV": -6.81, "lower_mark_eV": -7.7, "upper_mark_eV": -3.9}, "C 2p": {"electrons_per_atom": 2.8, "centre_eV": -4.88, "lower_mark_eV": -8.5, "upper_mark_eV": -0.4}, "P 3p": {"electrons_per_atom": 1.3, "centre_eV": -5.03, "lower_mark_eV": -9.3, "upper_mark_eV": -2.0}, "O 2p": {"electrons_per_atom": 5.1, "centre_eV": -3.03, "lower_mark_eV": -7.1, "upper_mark_eV": -0.6}, "Cl 3p": {"electrons_per_atom": 5.1, "centre_eV": -2.53, "lower_mark_eV": -6.0, "upper_mark_eV": -0.6}}, "shares_within_0.3_eV_of_the_valence_band_top_percent": {"O 2p": 74, "Cl 3p": 13, "C 2p": 8, "Cd 4d": 2, "the rest": 3}, "shares_within_0.3_eV_of_the_conduction_band_bottom_percent": {"Cl 3p": 29, "C 2p": 23, "O 2p": 4, "H 1s": 2, "P 3p": 2, "the rest": 40}, "shares_of_the_highest_filled_state_percent": {"O 2p": 57, "Cl 3p": 22, "C 2p": 13, "Cd 4d": 3, "P 3p": 1, "the rest": 4}, "shares_of_the_lowest_empty_state_percent": {"H 1s": 12, "Cl 3p": 10, "O 2p": 3, "C 2p": 2, "P 3p": 1, "the rest": 72}}, "structure": {"cell": {"a": 5.639, "b": 9.442, "c": 12.225, "alpha": 77.09, "beta": 82.26, "gamma": 74.2}, "sites": [["Cd", "2i", 0.1321, 0.079, 0.2514], ["Cd", "2i", 0.2594, 0.3931, 0.9234], ["H", "2i", 0.0642, 0.8267, 0.963], ["H", "2i", 0.1267, 0.175, 0.6141], ["H", "2i", 0.2469, 0.7428, 0.8771], ["H", "2i", 0.2065, 0.279, 0.5023], ["H", "2i", 0.2229, 0.8541, 0.5644], ["H", "2i", 0.2656, 0.0493, 0.4639], ["H", "2i", 0.3798, 0.7954, 0.6703], ["H", "2i", 0.3912, 0.9376, 0.8793], ["H", "2i", 0.4565, 0.91, 0.4242], ["H", "2i", 0.5179, 0.0621, 0.8942], ["C", "2i", 0.159, 0.5574, 0.265], ["P", "2i", 0.1351, 0.7515, 0.1807], ["P", "2i", 0.3021, 0.401, 0.1889], ["O", "2i", 0.0463, 0.232, 0.9063], ["O", "2i", 0.0395, 0.8547, 0.2644], ["O", "2i", 0.1432, 0.8434, 0.8852], ["O", "2i", 0.1216, 0.421, 0.0998], ["O", "2i", 0.2133, 0.8154, 0.6454], ["O", "2i", 0.2402, 0.1771, 0.5443], ["O", "2i", 0.2802, 0.9641, 0.4265], ["O", "2i", 0.3218, 0.2561, 0.2751], ["O", "2i", 0.3917, 0.759, 0.1272], ["O", "2i", 0.4463, 0.5789, 0.8639], ["O", "2i", 0.4498, 0.0411, 0.1166], ["Cl", "2i", 0.1509, 0.4579, 0.6873], ["Cl", "2i", 0.3171, 0.5311, 0.3886]], "relaxed_in": "r²SCAN+rVV10", "starting_structure": "a measured one from the Crystallography Open Database"}, "ground_state": {"method": "r²SCAN+rVV10", "program": "our DFT code", "energy_above_hull_meV_per_atom": 144, "magnetic_order": "none"}, "notes_on_the_results": {"notes": ["The rest of the states lies in shells that aren't named, such as most elements' outer s, or in no orbital, as between the atoms. At the conduction-band bottom it is so large that the named shells are a poor description. Most metals' empty p shells aren't projected on, so their neighbours' counts and shares take in part of that weight."]}, "run_times": {"this_property": ["Our DFT code, r²SCAN+rVV10 single point with density of states (56 atoms, 45 k-points, 350-point k-mesh for the density of states): 2.8 min on 16 vCPUs (AMD EPYC)."]}}